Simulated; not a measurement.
{"formula": "Mg3Ni4Al", "space_group": "P4/mmm", "property": "electric field gradients and quadrupole couplings", "method": {"name": "r²SCAN", "program": "our DFT code", "known_error": "In our tests on 74 crystals, 83 quadrupole couplings of various elements lay typically 10% from the measured ones, and within 25% four times in five, though small ones can be far off."}, "notes": ["The gradients are for atoms at rest. Vzz is the tensor's principal value of largest size. A coupling is the size of eQVzz/h, for the isotope's tabulated quadrupole moment Q (Stone, IAEA, INDC(NDS)-0833, 2021). A site's number counts its element's sites in the structure's order."], "caution": "Some of these results are doubtful; see the notes after them.", "values": {"sites": {"Mg1": {"Vzz_1e21_V_per_m2": -0.5, "asymmetry": 0.0, "isotope": "25Mg", "quadrupole_coupling_size_MHz": 2.39, "highest_NQR_line_MHz": 0.718}, "Mg2": {"Vzz_1e21_V_per_m2": -0.32, "asymmetry": 0.0, "isotope": "25Mg", "quadrupole_coupling_size_MHz": 1.55, "highest_NQR_line_MHz": 0.464}, "Ni1": {"Vzz_1e21_V_per_m2": 1.09, "asymmetry": 0.0, "isotope": "61Ni", "quadrupole_coupling_size_MHz": 4.25, "highest_NQR_line_MHz": 2.13}, "Ni2": {"Vzz_1e21_V_per_m2": -0.69, "asymmetry": 0.0, "isotope": "61Ni", "quadrupole_coupling_size_MHz": 2.71, "highest_NQR_line_MHz": 1.35}, "Al": {"Vzz_1e21_V_per_m2": -0.06, "asymmetry": 0.0, "Vzz_axis": "along c", "isotope": "27Al", "quadrupole_coupling_size_MHz": 0.205, "highest_NQR_line_MHz": 0.062}}}, "structure": {"cell": {"a": 2.894, "c": 12.617}, "sites": [["Mg", "1a", 0, 0, 0], ["Mg", "2g", 0, 0, 0.2579], ["Ni", "2h", 0.5, 0.5, 0.1299], ["Ni", "2h", 0.5, 0.5, 0.3925], ["Al", "1b", 0, 0, 0.5]], "relaxed_in": "r²SCAN", "starting_structure": "a calculated one from the Alexandria database"}, "ground_state": {"method": "r²SCAN", "program": "our DFT code", "energy_above_hull_meV_per_atom": 45, "magnetic_order": "none"}, "notes_on_the_results": {"notes": ["By Löwdin's projections, Al's p orbital along the axis of Vzz holds 1.03 electrons, and the two across it 0.84 each on average. These counts move charge from anions to cations, so they compare only between sites with like neighbours, and to about 0.03 electron. In our tests an imbalance of under 0.2 electron followed the gradient poorly.", "The gradient at Ni1 and Ni2 is less sure than the known error says. In our repeats of gradients over 0.3 × 10²¹ V/m² that passed our other checks, our DFT code's and VASP's sizes differed by over a quarter at 17 of 48 sites of Ni and 12 of 44 of Ir, against 4% of all others.", "At Mg1, Mg2, Ni1 and Ni2, a coarser mesh of k-points may change the gradient by up to a quarter, or by 0.04 × 10²¹ V/m² where it is small."]}, "run_times": {"this_property": ["Our DFT code, r²SCAN single point with electric field gradients (8 atoms, 3,920 k-points): 15 s on 16 vCPUs (AMD EPYC).", "Our DFT code, r²SCAN single point with electric field gradients (8 atoms, 1,734 k-points): 38 s on 4 vCPUs (Intel Xeon).", "Our DFT code, r²SCAN single point (8 atoms, 864 k-points): 30 s on 4 vCPUs (Intel Xeon).", "Together these used 8.5 vCPU-minutes."]}}